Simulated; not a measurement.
{"formula": "Ca2RhZn", "space_group": "Amm2", "property": "optical response and colour of a metal", "method": {"name": "r²SCAN", "program": "dft", "known_error": "In our tests on 21 metals, its reflectance near 633 nm missed the measured one by 4 percentage points in the median, but by 19 to 28 in copper, TiN and AuAl₂, and in an earlier test by 38 in VN."}, "notes": ["The spectrum is that of independent particles, without local fields or spin–orbit coupling. The free electrons' damping isn't calculated, but taken as 0.1 eV. The transitions between bands are smeared by 0.1 eV, and their lifetimes, which would smooth peaks and dips, are left out.", "A reflectance is a flat surface's at normal incidence, and the colour is that of its mirror reflection in daylight. They and ε are means over polarisations. The film is free-standing and has that mean ε, and the sunlight is AM1.5G. The sphere is far smaller than the wavelength, and a value for a range is a mean over photon energy. The dip is the lowest clear local minimum from 390 to 750 nm, and its place is only rough.", "The lowest plasmon is taken as the first energy at which ε₁ rises through zero with an ε₂ under 2, or under 5 if that zero is sharp. The strongest peak of energy loss can lie far higher."], "caution": "The crystal's structure or ground state is in some doubt; see the notes after the results.", "values": {"unscreened_plasma_energy_of_free_electrons_eV": 3.77, "least_unscreened_plasma_energy_over_polarisations_eV": 2.98, "polarisation_of_plasmon_and_onset": "along a", "lowest_plasmon_eV": 6.38, "interband_onset_eV": null, "reflectance_percent": {"450 nm": 50, "550 nm": 57, "633 nm": 56, "650 nm": 57}, "permittivity_at_633_nm": {"ε1": -4.8, "ε2": 13}, "dip_in_reflectance": {"wavelength_nm": 400, "reflectance_percent": 48}, "interband_ε2": {"0.5 eV": 29, "0.75 eV": 39, "1 eV": 35, "1.25 eV": 21, "1.5 eV": 21, "2 eV": 13, "3 eV": 8.2, "5 eV": 2.9}, "plasmonic_quality_−ε1/ε2_at_633_nm": 0.37, "colour_CIELAB": {"L*": 80, "a*": -2, "b*": 5, "C*": 6}, "sunlight_absorbed_by_an_opaque_piece_percent": 42, "daylight_through_a_10_nm_film_percent": 33, "width_of_hyperbolic_range_eV": 0.0, "absorption_of_a_small_sphere_in_water_um2_per_um3": {"400 to 700 nm": 24, "700 to 1350 nm": 6.6}, "mean_interband_ε2_from_800_to_2500_nm": 30}, "structure": {"cell": {"a": 4.213, "b": 4.231, "c": 10.775}, "sites": [["Ca", "2a", 0, 0, 0], ["Ca", "2b", 0.5, 0, 0.2822], ["Rh", "2a", 0, 0, 0.6998], ["Zn", "2b", 0.5, 0, 0.5802]], "relaxed_in": "r²SCAN", "starting_structure": "a calculated one from the Alexandria database"}, "ground_state": {"method": "r²SCAN", "program": "dft", "energy_above_hull_meV_per_atom": 22, "magnetic_order": "none"}, "notes_on_the_results": {"notes": ["The free electrons' plasma energy is 3.77 eV (4.7 along a, 3.4 along b and 3.0 along c). The plasmon is given for light polarised along a, where the crystal conducts best. With the transitions between bands, the lowest plasmon lies at 6.38 eV, where that polarisation's ε₁ rises through zero and ε₂, with the free electrons' part, is 1.9. By axis, the lowest plasmons are: 6.38 eV along a, 5.92 eV (a zero at 4.91 eV is too damped) along b and 6.70 eV (a zero at 0.41 eV is too damped) along c.", "Up to 8 eV, the mean ε₂ of the transitions between bands has local peaks of 42 at 0.8 eV and 2.5 at 6.9 eV. For light polarised along a, the ε₂ of the transitions between bands is already over 1 at 0.3 eV, the lowest energy that is looked at, so no onset is given. A clear window, in which it stays under 1 just above the plasmon, is looked for only where the plasmon lies under 5 eV.", "At 633 nm, by axis, ε is −15 + 13i along a, −1.2 + 13i along b and 2.0 + 14i along c. Depending on the polarisation, it reflects 74% along a, 48% along b and 46% along c, a contrast of 29 points by the unrounded values.", "Between 0.5 and 5 eV, a small sphere of it in water absorbs with its most prominent peak at 4.32 eV, where its cross-section for each volume is 151 μm² per μm³ and ε is −3.4 + 1.9i for the polarisation that absorbs most. The sphere's plasmon needs ε₁ near −3.5 and a small ε₂.", "From 5.93 eV to 7.01 eV, ε₁ is negative for one polarisation and positive for another, and that is the widest of several such stretches. But to count as hyperbolic it has to be larger in size than ε₂ in both, and no such range is 0.05 eV wide. Within that stretch it comes nearest at 6.08 eV, where ε is −0.33 + 1.7i along a, 0.68 + 2.5i along b and −0.80 + 2.1i along c.", "The remaining notes are on the crystal's structure and ground state.", "The crystal lies 22 meV per atom above another structure of this formula, one from Alexandria in space group P2_1/m."]}, "run_times": {"this_property": ["r²SCAN single point with independent-particle optics (4 atoms, 560 k-points, 140-point k-mesh for the optics, 69 bands, k·p interpolation between the k-points): 42 s on 4 vCPUs (AMD EPYC)."]}}